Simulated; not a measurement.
{"formula": "CaZr(AsO4)2", "space_group": "I-4m2", "property": "large polarons", "method": {"name": "r²SCAN, by Fröhlich's model and Feynman's solution of it, from the band masses, the Born charges and the vibrations at Γ", "program": "dft", "known_error": "In our tests on six simple semiconductors and halides, the electrons' coupling lay within 20% of the value that follows from measurements in five (listed by Devreese, arXiv:cond-mat/0004497) and was half of it in CuCl (whose measured phonon we took from memory), and holes, edges of d or f bands and compounds of Pb, Bi or Po weren't tested."}, "notes": ["Spin–orbit coupling is left out. Where an edge is made of the levels of As, other than s levels, it can change that carrier's mass severalfold, and the other values change with the mass.", "Masses are in electron masses, at the polar phonons' energy from each band edge, and α is the Fröhlich coupling. The model leaves out short-range forces, which can trap a carrier whatever its α.", "Here k is in the reciprocal vectors of the cell that is given.", "The remaining notes are on the crystal's structure and ground state.", "The gap in r²SCAN is typically 20 to 30% too narrow, by our tests."], "caution": "Some of these results are doubtful; see the notes after them.", "structure": {"cell": {"a": 6.945, "c": 6.153}, "sites": [["Ca", "2a", 0, 0, 0], ["Zr", "2c", 0, 0.5, 0.25], ["As", "2b", 0, 0, 0.5], ["As", "2d", 0, 0.5, 0.75], ["O", "8i", 0.1916, 0, 0.6693], ["O", "8i", 0.3234, 0, 0.0622]], "relaxed_in": "r²SCAN", "starting_structure": "a calculated one, made by putting other elements into a structure from the Materials Project or the Crystallography Open Database and relaxing it with the learned potential PET-OMat"}, "values": {"electron_frohlich_coupling": null, "electron_polaron_binding_meV": null, "electron_polaron_mass_m_e": null, "hole_frohlich_coupling": 4.85, "hole_polaron_binding_meV": 357, "hole_polaron_mass_m_e": 13, "mean_longitudinal_polar_phonon_meV": 68}, "ground_state": {"method": "r²SCAN", "program": "dft", "energy_above_hull_meV_per_atom": 9, "magnetic_order": "none"}, "notes_on_the_results": {"notes": ["ε∞ is 3.63 and ε₀ is 11.5, and 1/ε∞ − 1/ε₀, as a mean over directions, is 0.189. The longitudinal polar modes that screen most lie between 36 and 116 meV. One mean stands for them only roughly.", "Electrons, at a point near k = (0, 0, 0.67): the conductivity mass is 0.59, and α uses ⟨√m⟩² = 0.59. Summed over the polar modes, α is 2.09, and with a mean phonon of 69 meV the length √(ħ/2mω) is 9.7 Å. The polaron is bound by 148 meV, and its mass is 0.89. None of these numbers for the electrons counts as a value, since in r²SCAN another valley at Γ, or a flat stretch of the band, lies within 0.05 eV of their edge, and the model leaves that out.", "Holes, at a point near k = (0, 0, 0.23): the conductivity mass is 3.1, and α uses ⟨√m⟩² = 3.2. Summed over the polar modes, α is 4.85, and with a mean phonon of 69 meV the length √(ħ/2mω) is 4.2 Å. The polaron is bound by 357 meV, and its mass is 13. So heavy a carrier, with so short a length, may really be a small polaron, which this model doesn't describe."]}, "run_times": {"this_property": ["r²SCAN DFPT Γ-point phonons, permittivity and Born charges with their ground state (12 atoms, 4×4×4 k-mesh, further k-points of its own for the field's response): 21 s on 16 vCPUs (AMD EPYC).", "r²SCAN single point with band energies, 6 runs (12 atoms, 4×4×4 k-mesh): from 5 s (bands at 3 k-points) to 33 s (bands at 50 k-points) on 4 vCPUs, summing to 88 s.", "Together these used 11 vCPU-minutes."]}}